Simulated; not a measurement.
{"formula": "BN", "space_group": "F-43m", "property": "effective masses", "method": {"name": "r²SCAN without spin–orbit coupling or phonons, as the bare bands' conductivity masses, averaged over each edge's carriers at 300 K", "program": "The DFT code and BoltzTraP2 26.3.1", "known_error": "In our tests against HSE06 with spin–orbit coupling, r²SCAN's mean masses were 8% off for the electrons of 12 semiconductors and 13% off for the holes of nine, which were mostly too light."}, "notes": ["The distance to the next band is the least at one k-point, among the states within 0.1 eV of the edge.", "The remaining notes are on the crystal's structure and ground state.", "The measured crystal that matches it was made under high pressure, and may be only metastable at normal pressure.", "A real form can lie above another if it is made at high pressure or temperature. DFT can also misrank two forms, as r²SCAN puts rutile above anatase, and hcp Co above bcc.", "The gap in r²SCAN is typically 20 to 30% too narrow, by our tests."], "caution": "Some of these results are doubtful; see the notes after them.", "values": {"electron_mass_mₑ": 0.38, "electron_density_of_states_mass_mₑ": 0.88, "effective_density_of_conduction_states_at_300_K_per_cm3": 2.1e+19, "conduction_bottom_at": "X", "distance_to_the_next_conduction_band_eV": 4.83, "hole_mass_mₑ": 0.62, "hole_density_of_states_mass_mₑ": 2.2, "effective_density_of_valence_states_at_300_K_per_cm3": 8e+19, "valence_top_at": "Γ", "distance_to_the_next_valence_band_eV": 0.0}, "structure": {"cell": {"a": 3.61}, "sites": [["B", "4a", 0, 0, 0], ["N", "4c", 0.25, 0.25, 0.25]], "relaxed_in": "r²SCAN", "starting_structure": "a measured one from the Crystallography Open Database"}, "ground_state": {"method": "r²SCAN", "program": "dft", "energy_above_hull_meV_per_atom": 59, "magnetic_order": "none"}, "notes_on_the_results": {"notes": ["Three bands meet at the valence top.", "A check of the slopes at some points suggests that the interpolation makes the holes about 8% too light.", "The remaining notes are on the crystal's structure and ground state.", "The crystal lies 59 meV per atom above another structure of this formula, a measured one (COD 9008997) in space group P6_3/mmc, whose strongest bonds, judged by their lengths, form layers."]}, "run_times": {"this_property": ["r²SCAN single point with band energies, 5 runs (2 atoms, 9×9×9 k-mesh): from 1 s (bands at 126 k-points) to 2 s (bands at 320 k-points) on 4 vCPUs, summing to 8 s.", "BoltzTraP2, band interpolation and Boltzmann transport (2 atoms, 4 bands, 438 irreducible k-points): 24 s on 4 vCPUs (AMD EPYC).", "Together these used 2.1 vCPU-minutes."]}}